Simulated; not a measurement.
{"formula": "Ba2La3Si3O12F", "space_group": "P6_3/m", "property": "refractive index and optical absorption", "method": {"name": "r²SCAN by independent particles, moved to HSE06's gap, without excitons, local fields, phonons or spin–orbit coupling", "program": "dft", "known_error": "In our tests on 54 crystals with direct gaps over 1.2 eV, it missed the refractive index measured below the gap by 3% on average, while Abbe numbers were about a quarter too high, and absorption near the edge was often only half the measured."}, "notes": ["r²SCAN misplaces the f levels of La, so the transitions from or to them are unreliable.", "The onsets share the error of HSE06's gap. In our tests on 19 crystals other than halides to which it gave over 6 eV, HSE06 missed the measured gap, mostly an edge of absorption, by 0.65 eV on average, and was usually too narrow.", "The remaining notes are on the crystal's structure and ground state.", "The gap in r²SCAN is typically 20 to 30% too narrow, by our tests."], "structure": {"cell": {"a": 9.937, "c": 7.395}, "sites": [["Ba", "4f", "1/3", "2/3", 0.0029], ["La", "6h", 0.2566, 0.0071, 0.25], ["Si", "6h", 0.0193, 0.638, 0.25], ["O", "6h", 0.0906, 0.5211, 0.25], ["O", "6h", 0.457, 0.2882, 0.25], ["O", "12i", 0.0866, 0.7555, 0.0752], ["F", "2a", 0, 0, 0.25]], "relaxed_in": "r²SCAN", "starting_structure": "a calculated one from the Open Quantum Materials Database"}, "values": {"refractive_index_at_long_wavelengths": 1.76, "electronic_permittivity": 3.11, "refractive_index_at_589_nm": 1.78, "birefringence_at_long_wavelengths": 0.007, "birefringence_at_589_nm": 0.007, "abbe_number": 59, "onset_of_direct_absorption_at_1_per_μm_eV": 6.83, "onset_above_band_gap_eV": 0.15, "onset_of_direct_absorption_at_10_per_μm_eV": 6.99, "direct_absorption_at_589_nm_per_μm": 0, "efficiency_of_an_ideal_solar_cell_0.5_μm_thick_by_direct_absorption_percent": 0.0}, "ground_state": {"method": "r²SCAN", "program": "dft", "energy_above_hull_meV_per_atom": 0, "magnetic_order": "none"}, "notes_on_the_results": {"notes": ["Every transition is moved up by 1.33 eV, which makes the least direct gap 6.68 eV, as in HSE06. That is also its band gap.", "The transition across r²SCAN's least direct gap, at Γ, is weak: its Kane energy 2|p|²/m is 0.02 eV, as a mean over polarisations (0.00 across c and 0.06 along c). The first transition at that point whose mean Kane energy is 1 eV or more lies 0.69 eV higher.", "The polarisations' onsets lie close together: their spread, from where one reaches 1 per μm to where all do, is 0.06 eV.", "Up to 14 eV, the mean ε₂, smoothed, has a peak of 4.5 at 10.1 eV."]}, "run_times": {"this_property": ["HSE06 single point (42 atoms, 12 k-points): 21 s on 16 vCPUs (AMD EPYC).", "r²SCAN single point with independent-particle optics, 2 runs (42 atoms, 36 k-points): 35 s (1 k-point for the optics, 174 empty bands) and 12 min (224 empty bands) on 16 vCPUs (AMD EPYC).", "Together these used 3.4 vCPU-hours."]}}